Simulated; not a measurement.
{"formula": "Na2Te", "space_group": "Fm-3m", "property": "relaxed structure and ground state", "method": {"name": "r²SCAN+D4", "program": "dft", "in_general": "The crystal is relaxed with density functional theory in a plane-wave PAW code, using r²SCAN+D4, with spin. That is r²SCAN, a meta-GGA functional, with the D4 correction for dispersion forces. DFT starts from a learned potential's guess (PET-MAD or PET-OMat) where that lies near the starting structure, and from the starting structure too where the guess goes far. A few collinear magnetic orders are tried wherever a moment survives, and the relaxation keeps the starting symmetry unless such an order lowers it. All this is at 0 K, for perfectly ordered crystals, without zero-point energy, spin–orbit coupling or a Hubbard U. D4 adds an attraction between pairs of atoms, whose strength goes by their elements, their numbers of neighbours and their estimated charges, and a term for triples. For many elements the pairs' strength can change abruptly with the number of neighbours, which put steps of up to 40 meV per atom in the energies of their measured crystals as we scaled the cells. Such steps turned up with Be, Na, Mg, K, Ca, Cr, Mn, Fe, Co, Ni, Rb, Sr, Tc, Ru, Pd, In, Sn, Cs, Ba, Eu, Re, Os, Tl and Pb, though seldom with some of them. Smaller ones, of up to about 7 meV per atom, also turned up with some of the other elements, most often Mo and W.", "caveats": ["Spin–orbit coupling, which is left out, may narrow this gap. In our tests on 257 tellurides, pooled over methods from PBE and r²SCAN to hybrids and G₀W₀, it took 0.2 eV off the gap in the median, and up to 0.6."]}, "notes": ["The dispersion term of r²SCAN+D4 can change abruptly with an atom's number of neighbours. As we scaled measured crystals' cells, this put steps of up to 18 meV per atom in the energies of some with Na. We didn't check this crystal or its elements' references for such a step. One could make its cell and energy wrong."], "values": {"volume_Å3_per_atom": 31.89, "density_g_per_cm3": 3.01, "formation_energy_eV_per_atom": -1.112, "band_gap_eV": 2.69, "least_direct_gap_eV": 2.69, "magnetic_order": "none"}, "structure": {"cell": {"a": 7.26}, "sites": [["Na", "8c", 0.25, 0.25, 0.25], ["Te", "4a", 0, 0, 0]], "relaxed_in": "r²SCAN+D4", "starting_structure": "a measured one from the Crystallography Open Database", "before_relaxation": {"space_group": "Fm-3m", "cell": {"a": 7.331}, "sites": [["Na", "8c", 0.25, 0.25, 0.25], ["Te", "4a", 0, 0, 0]]}}, "measured": ["Measured at an unlisted temperature: a = 7.331 Å (Klemm et al., Zeitschrift für anorganische und allgemeine Chemie 241, 281, 1939; COD 1538741). Cells that old were often given in kX units, and so may be 0.2% too short. The relaxed volume is 2.9% smaller."], "notes_on_the_results": {"notes": ["Relaxed Na₂Te: space group Fm-3m, 3 atoms in the primitive cell, 31.89 Å³ per atom, 3.01 g/cm³", "Neighbours: Na has 4 Te at 3.14 Å [NaTe₄ tetrahedron]. Te has 8 Na at 3.14 Å [TeNa₈ cube]. The shortest Na–Na distance is 3.63 Å.", "Formation energy: −1.112 eV per atom, from bcc Na (space group Im-3m) and trigonal Te (space group P3_121).", "Magnetism: no moments survive from a start with parallel spins.", "Band gap (r²SCAN+D4): 2.69 eV, direct, at Γ. Spin–orbit coupling, which is left out, may narrow this gap. In our tests on 257 tellurides, pooled over methods from PBE and r²SCAN to hybrids and G₀W₀, it took 0.2 eV off the gap in the median, and up to 0.6."]}, "run_times": {"this_calculation": ["The learned potential PET-MAD, first guess at the structure, which DFT may not use (3 atoms): 10 s on 4 vCPUs (AMD EPYC).", "r²SCAN+D4 single point, 2 runs (3 atoms): 1 s (432 k-points) and 3 s (5×5×5 k-mesh, spin-polarised) on 4 vCPUs (AMD EPYC).", "r²SCAN+D4 relaxation (3 atoms, 5×5×5 k-mesh, 3 steps): 2 s on 4 vCPUs (AMD EPYC).", "r²SCAN+D4 single point with band energies, 2 runs (3 atoms, 5×5×5 k-mesh): 1 s (bands at 29 k-points) and 1 s (bands at 2 k-points) on 4 vCPUs (AMD EPYC).", "Together these used 72 vCPU-seconds."]}}